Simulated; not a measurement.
{"series": "A free film of a compound in the phase polar orthorhombic (Pca2₁) with (001) faces, 6 layers of cations thick, in a 1×2 cell, at its crystal's own lattice, with 2 × (OH⁻ added on the polarisation's positive face and H⁺ added on its negative one) in the cell, doped with 1 × (1 La for the host's cation and 1 F for O) in the cell", "what_changes": "the compound", "about": "These values are gathered from the members' own records, and the series may have further members that aren't given here. A pair of members is compared in the methods that have both. The methods disagree on it if two put it in opposite orders, each by more than any stated margin, and it's otherwise too close to tell if one is within that margin. Signs are counted likewise. A percentage is null where the mean size is within the margin. Agreement between methods doesn't show that they're right.", "quantities": [{"quantity": "the segregation energy from the middle to the top layer, in eV for each atom of the first-named dopant", "methods_and_checks": ["Single points, in VASP unless another code is named, on r²SCAN+rVV10 structures that the learned potential PET-MAD searched, at 0 K with static nuclei. One-shot HSE06 is HSE06's energy and levels on r²SCAN+rVV10's orbitals, without self-consistency. Each member is in the lowest form that was found to keep its phase and its dopants' depth, and their sites in those needn't be alike. r²SCAN+rVV10's segregation energies, against 4 estimated from annealed surfaces (Y in ZrO2 and Al2O3, Ca in MgO and Mg in Al2O3): 143% off on average (our mark is 50%), and 3 are too large in size; 4 of 4 have the right sign. This missed our marks. Their trends across dopants, and the solution energies, are unchecked. A search with twice the effort, from another seed, found a lower form, by over 0.05 eV a cell, in 3 of 35 of the dopants' depths that keep their phase. The largest gain was 1.05 eV a cell, or 70% of their mean solution energy."], "members": [{"member": "HfO2", "note": "Its record lists doubts. With the dopants in the middle, the bonds of a face's layer change by 0.59 Å, though the film passes our mark, so the values that count from it include that rearrangement. Its top is the polarisation's negative face.", "r²SCAN+rVV10": -2.103, "r²SCAN": -2.003, "PBEsol": -1.744, "LDA": -1.78, "one-shot HSE06": -1.963}, {"member": "ZrO2", "note": "Its record lists doubts. With the dopants in the middle, the bonds of a face's layer change by 0.58 Å, though the film passes our mark, so the values that count from it include that rearrangement. Its top is the polarisation's negative face.", "r²SCAN+rVV10": -1.674, "r²SCAN": -1.594, "PBEsol": -1.451, "LDA": -1.502, "one-shot HSE06": -1.648}, {"member": "Hf0.5Zr0.5O2", "note": "Its record lists doubts. With the dopants in the middle, the bonds of a face's layer change by 0.33 Å, though the film passes our mark, so the values that count from it include that rearrangement. Its top is the polarisation's negative face.", "r²SCAN+rVV10": -2.009, "r²SCAN": -1.916, "PBEsol": -1.784, "LDA": -1.838, "one-shot HSE06": -1.847}], "agreement": {"margin": 0.03, "all methods": {"on_each_member's_sign": {"agree": 3, "disagree": 0}, "on_each_pair's_order": {"agree": 2, "disagree": 1}}, "r²SCAN against r²SCAN+rVV10": {"on_each_member's_sign": {"agree": 3, "disagree": 0}, "on_each_pair's_order": {"agree": 3, "disagree": 0}, "mean_difference": 0.091, "mean_absolute_difference_as_percent_of_the_mean_size": 4.7, "mean_absolute_difference_in_changes_between_members_as_percent_of_their_mean_size": 4.7}, "PBEsol against r²SCAN+rVV10": {"on_each_member's_sign": {"agree": 3, "disagree": 0}, "on_each_pair's_order": {"agree": 2, "disagree": 1}, "mean_difference": 0.269, "mean_absolute_difference_as_percent_of_the_mean_size": 13.9, "mean_absolute_difference_in_changes_between_members_as_percent_of_their_mean_size": 31.7}, "LDA against r²SCAN+rVV10": {"on_each_member's_sign": {"agree": 3, "disagree": 0}, "on_each_pair's_order": {"agree": 2, "disagree": 1}, "mean_difference": 0.222, "mean_absolute_difference_as_percent_of_the_mean_size": 11.5, "mean_absolute_difference_in_changes_between_members_as_percent_of_their_mean_size": 35.4}, "one-shot HSE06 against r²SCAN+rVV10": {"on_each_member's_sign": {"agree": 3, "disagree": 0}, "on_each_pair's_order": {"agree": 3, "disagree": 0}, "mean_difference": 0.109, "mean_absolute_difference_as_percent_of_the_mean_size": 5.7, "mean_absolute_difference_in_changes_between_members_as_percent_of_their_mean_size": 31.7}}}, {"quantity": "the segregation energy from the middle to the bottom layer, in eV for each atom of the first-named dopant", "methods_and_checks": ["Single points, in VASP unless another code is named, on r²SCAN+rVV10 structures that the learned potential PET-MAD searched, at 0 K with static nuclei. One-shot HSE06 is HSE06's energy and levels on r²SCAN+rVV10's orbitals, without self-consistency. Each member is in the lowest form that was found to keep its phase and its dopants' depth, and their sites in those needn't be alike. r²SCAN+rVV10's segregation energies, against 4 estimated from annealed surfaces (Y in ZrO2 and Al2O3, Ca in MgO and Mg in Al2O3): 143% off on average (our mark is 50%), and 3 are too large in size; 4 of 4 have the right sign. This missed our marks. Their trends across dopants, and the solution energies, are unchecked. A search with twice the effort, from another seed, found a lower form, by over 0.05 eV a cell, in 3 of 35 of the dopants' depths that keep their phase. The largest gain was 1.05 eV a cell, or 70% of their mean solution energy."], "members": [{"member": "HfO2", "note": "Its record lists doubts. With the dopants in the middle, the bonds of a face's layer change by 0.59 Å, though the film passes our mark, so the values that count from it include that rearrangement. Its top is the polarisation's negative face.", "r²SCAN+rVV10": -1.595, "r²SCAN": -1.55, "PBEsol": -1.288, "LDA": -1.194, "one-shot HSE06": -1.473}, {"member": "ZrO2", "note": "Its record lists doubts. With the dopants in the middle, the bonds of a face's layer change by 0.58 Å, though the film passes our mark, so the values that count from it include that rearrangement. Its top is the polarisation's negative face.", "r²SCAN+rVV10": -1.292, "r²SCAN": -1.263, "PBEsol": -1.026, "LDA": -0.95, "one-shot HSE06": -1.225}, {"member": "Hf0.5Zr0.5O2", "note": "Its record lists doubts. With the dopants in the middle, the bonds of a face's layer change by 0.33 Å, though the film passes our mark, so the values that count from it include that rearrangement. Its top is the polarisation's negative face.", "r²SCAN+rVV10": -1.573, "r²SCAN": -1.534, "PBEsol": -1.333, "LDA": -1.258, "one-shot HSE06": -1.388}], "agreement": {"margin": 0.03, "all methods": {"on_each_member's_sign": {"agree": 3, "disagree": 0}, "on_each_pair's_order": {"agree": 2, "disagree": 1}}, "r²SCAN against r²SCAN+rVV10": {"on_each_member's_sign": {"agree": 3, "disagree": 0}, "on_each_pair's_order": {"agree": 2, "disagree": 0, "too_close_to_tell": 1}, "mean_difference": 0.0377, "mean_absolute_difference_as_percent_of_the_mean_size": 2.5, "mean_absolute_difference_in_changes_between_members_as_percent_of_their_mean_size": 5.3}, "PBEsol against r²SCAN+rVV10": {"on_each_member's_sign": {"agree": 3, "disagree": 0}, "on_each_pair's_order": {"agree": 2, "disagree": 0, "too_close_to_tell": 1}, "mean_difference": 0.271, "mean_absolute_difference_as_percent_of_the_mean_size": 18.2, "mean_absolute_difference_in_changes_between_members_as_percent_of_their_mean_size": 22.1}, "LDA against r²SCAN+rVV10": {"on_each_member's_sign": {"agree": 3, "disagree": 0}, "on_each_pair's_order": {"agree": 2, "disagree": 0, "too_close_to_tell": 1}, "mean_difference": 0.353, "mean_absolute_difference_as_percent_of_the_mean_size": 23.7, "mean_absolute_difference_in_changes_between_members_as_percent_of_their_mean_size": 28.4}, "one-shot HSE06 against r²SCAN+rVV10": {"on_each_member's_sign": {"agree": 3, "disagree": 0}, "on_each_pair's_order": {"agree": 2, "disagree": 0, "too_close_to_tell": 1}, "mean_difference": 0.125, "mean_absolute_difference_as_percent_of_the_mean_size": 8.4, "mean_absolute_difference_in_changes_between_members_as_percent_of_their_mean_size": 38.9}}}, {"quantity": "the solution energy in the middle, against the dopants' and the host's own compounds and free HF and H2O at 0 K, in eV for each atom of the first-named dopant", "methods_and_checks": ["Single points, in VASP unless another code is named, on r²SCAN+rVV10 structures that the learned potential PET-MAD searched, at 0 K with static nuclei. One-shot HSE06 is HSE06's energy and levels on r²SCAN+rVV10's orbitals, without self-consistency. Each member is in the lowest form that was found to keep its phase and its dopants' depth, and their sites in those needn't be alike. r²SCAN+rVV10's segregation energies, against 4 estimated from annealed surfaces (Y in ZrO2 and Al2O3, Ca in MgO and Mg in Al2O3): 143% off on average (our mark is 50%), and 3 are too large in size; 4 of 4 have the right sign. This missed our marks. Their trends across dopants, and the solution energies, are unchecked. A search with twice the effort, from another seed, found a lower form, by over 0.05 eV a cell, in 3 of 35 of the dopants' depths that keep their phase. The largest gain was 1.05 eV a cell, or 70% of their mean solution energy."], "members": [{"member": "HfO2", "note": "Its record lists doubts. With the dopants in the middle, the bonds of a face's layer change by 0.59 Å, though the film passes our mark, so the values that count from it include that rearrangement. Its top is the polarisation's negative face.", "r²SCAN+rVV10": -0.883, "r²SCAN": -0.886, "PBEsol": -0.906, "LDA": -1.188, "one-shot HSE06": -0.809}, {"member": "ZrO2", "note": "Its record lists doubts. With the dopants in the middle, the bonds of a face's layer change by 0.58 Å, though the film passes our mark, so the values that count from it include that rearrangement. Its top is the polarisation's negative face.", "r²SCAN+rVV10": -1.001, "r²SCAN": -0.999, "PBEsol": -1.021, "LDA": -1.28, "one-shot HSE06": -0.937}, {"member": "Hf0.5Zr0.5O2", "note": "Its record lists doubts. With the dopants in the middle, the bonds of a face's layer change by 0.33 Å, though the film passes our mark, so the values that count from it include that rearrangement. Its top is the polarisation's negative face.", "r²SCAN+rVV10": -0.823, "r²SCAN": -0.822, "PBEsol": -0.8, "LDA": -1.065, "one-shot HSE06": -0.84}], "agreement": {"margin": 0.03, "all methods": {"on_each_member's_sign": {"agree": 3, "disagree": 0}, "on_each_pair's_order": {"agree": 2, "disagree": 1}}, "r²SCAN against r²SCAN+rVV10": {"on_each_member's_sign": {"agree": 3, "disagree": 0}, "on_each_pair's_order": {"agree": 3, "disagree": 0}, "mean_difference": 0.0, "mean_absolute_difference_as_percent_of_the_mean_size": 0.2, "mean_absolute_difference_in_changes_between_members_as_percent_of_their_mean_size": 2.8}, "PBEsol against r²SCAN+rVV10": {"on_each_member's_sign": {"agree": 3, "disagree": 0}, "on_each_pair's_order": {"agree": 3, "disagree": 0}, "mean_difference": -0.00667, "mean_absolute_difference_as_percent_of_the_mean_size": 2.4, "mean_absolute_difference_in_changes_between_members_as_percent_of_their_mean_size": 25.8}, "LDA against r²SCAN+rVV10": {"on_each_member's_sign": {"agree": 3, "disagree": 0}, "on_each_pair's_order": {"agree": 3, "disagree": 0}, "mean_difference": -0.275, "mean_absolute_difference_as_percent_of_the_mean_size": 30.5, "mean_absolute_difference_in_changes_between_members_as_percent_of_their_mean_size": 35.4}, "one-shot HSE06 against r²SCAN+rVV10": {"on_each_member's_sign": {"agree": 3, "disagree": 0}, "on_each_pair's_order": {"agree": 2, "disagree": 1}, "mean_difference": 0.0403, "mean_absolute_difference_as_percent_of_the_mean_size": 5.7, "mean_absolute_difference_in_changes_between_members_as_percent_of_their_mean_size": 51.1}}}, {"quantity": "the solution energy in the top layer, against the dopants' and the host's own compounds and free HF and H2O at 0 K, in eV for each atom of the first-named dopant", "methods_and_checks": ["Single points, in VASP unless another code is named, on r²SCAN+rVV10 structures that the learned potential PET-MAD searched, at 0 K with static nuclei. One-shot HSE06 is HSE06's energy and levels on r²SCAN+rVV10's orbitals, without self-consistency. Each member is in the lowest form that was found to keep its phase and its dopants' depth, and their sites in those needn't be alike. r²SCAN+rVV10's segregation energies, against 4 estimated from annealed surfaces (Y in ZrO2 and Al2O3, Ca in MgO and Mg in Al2O3): 143% off on average (our mark is 50%), and 3 are too large in size; 4 of 4 have the right sign. This missed our marks. Their trends across dopants, and the solution energies, are unchecked. A search with twice the effort, from another seed, found a lower form, by over 0.05 eV a cell, in 3 of 35 of the dopants' depths that keep their phase. The largest gain was 1.05 eV a cell, or 70% of their mean solution energy."], "members": [{"member": "HfO2", "note": "Its record lists doubts. With the dopants in the middle, the bonds of a face's layer change by 0.59 Å, though the film passes our mark, so the values that count from it include that rearrangement. Its top is the polarisation's negative face.", "r²SCAN+rVV10": -2.985, "r²SCAN": -2.889, "PBEsol": -2.651, "LDA": -2.969, "one-shot HSE06": -2.773}, {"member": "ZrO2", "note": "Its record lists doubts. With the dopants in the middle, the bonds of a face's layer change by 0.58 Å, though the film passes our mark, so the values that count from it include that rearrangement. Its top is the polarisation's negative face.", "r²SCAN+rVV10": -2.675, "r²SCAN": -2.593, "PBEsol": -2.472, "LDA": -2.783, "one-shot HSE06": -2.585}, {"member": "Hf0.5Zr0.5O2", "note": "Its record lists doubts. With the dopants in the middle, the bonds of a face's layer change by 0.33 Å, though the film passes our mark, so the values that count from it include that rearrangement. Its top is the polarisation's negative face.", "r²SCAN+rVV10": -2.832, "r²SCAN": -2.737, "PBEsol": -2.584, "LDA": -2.903, "one-shot HSE06": -2.687}], "agreement": {"margin": 0.03, "all methods": {"on_each_member's_sign": {"agree": 3, "disagree": 0}, "on_each_pair's_order": {"agree": 3, "disagree": 0}}, "r²SCAN against r²SCAN+rVV10": {"on_each_member's_sign": {"agree": 3, "disagree": 0}, "on_each_pair's_order": {"agree": 3, "disagree": 0}, "mean_difference": 0.091, "mean_absolute_difference_as_percent_of_the_mean_size": 3.2, "mean_absolute_difference_in_changes_between_members_as_percent_of_their_mean_size": 4.5}, "PBEsol against r²SCAN+rVV10": {"on_each_member's_sign": {"agree": 3, "disagree": 0}, "on_each_pair's_order": {"agree": 3, "disagree": 0}, "mean_difference": 0.262, "mean_absolute_difference_as_percent_of_the_mean_size": 9.2, "mean_absolute_difference_in_changes_between_members_as_percent_of_their_mean_size": 42.3}, "LDA against r²SCAN+rVV10": {"on_each_member's_sign": {"agree": 3, "disagree": 0}, "on_each_pair's_order": {"agree": 3, "disagree": 0}, "mean_difference": -0.0543, "mean_absolute_difference_as_percent_of_the_mean_size": 2.3, "mean_absolute_difference_in_changes_between_members_as_percent_of_their_mean_size": 40.0}, "one-shot HSE06 against r²SCAN+rVV10": {"on_each_member's_sign": {"agree": 3, "disagree": 0}, "on_each_pair's_order": {"agree": 3, "disagree": 0}, "mean_difference": 0.149, "mean_absolute_difference_as_percent_of_the_mean_size": 5.3, "mean_absolute_difference_in_changes_between_members_as_percent_of_their_mean_size": 39.4}}}, {"quantity": "the change in the top's vacuum level over the bottom's, with the dopants in the top layer, in eV", "methods_and_checks": ["Single points, in VASP unless another code is named, on r²SCAN+rVV10 structures that the learned potential PET-MAD searched, at 0 K with static nuclei. One-shot HSE06 is HSE06's energy and levels on r²SCAN+rVV10's orbitals, without self-consistency. Each member is in the lowest form that was found to keep its phase and its dopants' depth, and their sites in those needn't be alike. It hasn't been checked against measurements. A search with twice the effort, from another seed, found a lower form, by over 0.05 eV a cell, in 3 of 35 of the dopants' depths that keep their phase. The largest gain was 1.05 eV a cell, or 70% of their mean solution energy. With hydrogen on the faces, the levels depend on which of several nearly tied arrangements is lowest. In 33 of our first 94 watered films with several forms, those within 0.1 eV of each other differed by over 0.5 eV in the vacuum's step, and by up to 1.9 eV, or 30% of an ionisation energy. A doped film often has several nearly tied forms, and which is lowest can change the vacuum's step by 1 eV, or as much as its whole size."], "members": [{"member": "HfO2", "note": "Its record lists doubts. With the dopants in the middle, the bonds of a face's layer change by 0.59 Å, though the film passes our mark, so the values that count from it include that rearrangement. Its top is the polarisation's negative face.", "r²SCAN+rVV10": -0.23, "r²SCAN": -0.23, "PBEsol": -0.2, "LDA": -0.21}, {"member": "ZrO2", "note": "Its record lists doubts. With the dopants in the middle, the bonds of a face's layer change by 0.58 Å, though the film passes our mark, so the values that count from it include that rearrangement. Its top is the polarisation's negative face.", "r²SCAN+rVV10": 0.11, "r²SCAN": 0.11, "PBEsol": 0.13, "LDA": 0.14}, {"member": "Hf0.5Zr0.5O2", "note": "Its record lists doubts. With the dopants in the middle, the bonds of a face's layer change by 0.33 Å, though the film passes our mark, so the values that count from it include that rearrangement. Its top is the polarisation's negative face.", "r²SCAN+rVV10": -0.02, "r²SCAN": -0.02, "PBEsol": 0.0, "LDA": 0.01}], "agreement": {"margin": 0.05, "all methods": {"on_each_member's_sign": {"agree": 2, "disagree": 0, "too_close_to_tell": 1}, "on_each_pair's_order": {"agree": 3, "disagree": 0}}, "r²SCAN against r²SCAN+rVV10": {"on_each_member's_sign": {"agree": 2, "disagree": 0, "too_close_to_tell": 1}, "on_each_pair's_order": {"agree": 3, "disagree": 0}, "mean_difference": 0.0, "mean_absolute_difference_as_percent_of_the_mean_size": 0.0, "mean_absolute_difference_in_changes_between_members_as_percent_of_their_mean_size": 0.0}, "PBEsol against r²SCAN+rVV10": {"on_each_member's_sign": {"agree": 2, "disagree": 0, "too_close_to_tell": 1}, "on_each_pair's_order": {"agree": 3, "disagree": 0}, "mean_difference": 0.0233, "mean_absolute_difference_as_percent_of_the_mean_size": 19.4, "mean_absolute_difference_in_changes_between_members_as_percent_of_their_mean_size": 2.9}, "LDA against r²SCAN+rVV10": {"on_each_member's_sign": {"agree": 2, "disagree": 0, "too_close_to_tell": 1}, "on_each_pair's_order": {"agree": 3, "disagree": 0}, "mean_difference": 0.0267, "mean_absolute_difference_as_percent_of_the_mean_size": 22.2, "mean_absolute_difference_in_changes_between_members_as_percent_of_their_mean_size": 2.9}}}]}